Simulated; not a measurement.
{"property": "hyperfine couplings of a paramagnetic defect, as ESR and ENDOR would see them", "host": "wurtzite AlN", "formula": "AlN", "defect": "Y on a site of Al next to a vacancy of N", "symbol": "Y_Al–v_N", "charge": 2, "spin_S": "1/2", "method": "Every coupling is calculated by DFT, and not measured, in the plane-wave PAW program VASP 6.6.1 (a patched build), with the tensors as in Szász, Hornos, Marsman and Gali (Phys. Rev. B 88, 075202). Each is under its method's name: the screened hybrid HSE06; DD-PBE0, an unscreened hybrid with a share of 1/ε∞ = 0.236 of exact exchange (with ε∞ from r²SCAN in our DFT code); the meta-GGA r²SCAN; or the GGA PBEsol. With less exact exchange a trapped carrier tends to spread further. The cell has 160 sites, on r²SCAN's lattice from our DFT code, with the Γ point alone, a cutoff of 400 eV and the PAW files Al_GW, N and Y_sv. The starting structure and the spin came from an earlier search over sites, shapes and spins, in r²SCAN and HSE06 in our DFT code. HSE06 relaxed it at that spin, aiming at forces under 0.05 eV/Å. Each method was then made self-consistent at that one structure and spin, from HSE06's orbitals. To show the one k-point's error, which is probably smaller in the hybrids, PBEsol was also run on a 2×2×2 Monkhorst–Pack mesh. The contact term includes VASP's perturbative term for the core's polarisation at N, which VASP finds with a GGA's potential in every method. It leaves out the frozen core's polarisation at Al and Y. The calculation is scalar-relativistic, with no spin–orbit coupling, and so has no g shift and no orbital term. It has no vibrations either. Nuclear spins, moments and abundances are from EasySpin's table, after Stone (IAEA INDC(NDS)-0658 and 0650).", "lab_check": "For nuclei other than transition-metal guests' own, the method passed its check against 73 measured couplings of 45 centres: HSE06's median error in a coupling's size was 7%, with 65 within 30%. DD-PBE0's was 7%, r²SCAN's 10% and PBEsol's 19%. HSE06's median error in 16 measured quadrupole couplings' sizes was 8%, and 58 of 71 centres had the point group of their source's model. Signs weren't checked, and many of the measured values were read from abstracts or from others' tables. Another 8 measured centres have no finished calculation.", "known_error": "In tests in HSE06 on a few centres, the largest coupling of the atom with the most spin changed by up to 7% in a cell twice as large (5 centres, in SiC, AlN, Si₃N₄ and HfO₂), by up to 3% with a higher cutoff and finer grids (9 centres), and by under 1% when relaxed further (10). In the first two of those tests, weaker couplings changed by up to 11% and 6%. All of those were at the Γ point. For five more centres in smaller cells of InGaZnO₄, In₂O₃ and ZnO, three of them at a mean-value point, the higher cutoff and finer grids changed none by over 4%. In narrower gaps the spin reaches further, and the errors are larger: for Se⁺ in Si, in PBEsol, 512 sites on a mesh changed the nearest Si's coupling by about 20%, and a weaker one by over a factor of two. Each PAW file was tested on a few small radicals or free ions, against all-electron X2C in PySCF in the same functional, with the coupling's operator by our own code. Each isotope below has VASP's error in a for the worst test with s-like spin, and for the worst with pure p or d spin, whose a comes from polarisation alone, where there was such a test. Those errors are percentages of the all-electron HSE06 value, and a positive one lies on the side away from zero. With p or d spin, much of r²SCAN's and PBEsol's difference from HSE06 in a is this error in the core's treatment, so b and the atoms' spins compare the functionals more fairly. The field gradients weren't tested in that way. Quadrupole couplings of B, Zn, Ga, Ge and In may be somewhat off. Searching 61 defects again, with three times the random moves, found a lower state at 7 of their 183 stable charges (4%).", "definitions": "Couplings are for H = S·A·I, with the state's whole spin S, and include the sign of the isotope's magnetic moment. The isotropic part a is the contact term. The axial part b is half of the dipolar principal value of largest size, so an axial tensor has a + 2b along its axis and a − b across it. At g = 2, 28.0 MHz splits a line by 1 mT. Vzz is the electric field gradient's principal value of largest size, and η is |Vxx − Vyy|/|Vzz|. In the methods other than HSE06, b and Vzz are from the principal values whose axes lie nearest to HSE06's. An atom's spin is the net spin, in electrons, of all the space that is nearer to it than to any other atom, so a vacancy's is shared among its neighbours. The parts by angular momentum are those within its PAW sphere, which misses much of a diffuse orbital and can take in some of a neighbour's. Places are in Å from the defect's middle. They and the axes are in the Cartesian frame of the primitive cell below. A small v is a vacancy.", "notes": ["The quadrupole coupling of Al may be somewhat too small, through its PAW file."], "structure_in_HSE06": {"in_words": "One Y lies 0.30 Å from a 4-fold site of Al, with 4 N at 2.14 to 2.83 Å. A 4-fold site of N is empty, 1.61 Å from the Y. Of the host's other atoms, these have drawn together: Al–N from 3.08 to 2.22 Å.", "atoms_as_element_x_y_z_spin": ["Y 0.00 0.78 0.20 0.21", "N -1.70 1.99 -0.26 0.01", "N 1.70 1.99 -0.27 0.01", "Al 1.73 -1.85 0.46 0.23", "Al -1.73 -1.85 0.47 0.23", "N 0.00 0.99 2.39 0.00", "Al 0.00 -0.81 -2.78 0.05"]}, "spin_on_all_atoms_by_element": {"HSE06": {"Al": 0.55, "N": 0.25, "Y": 0.21}, "DD-PBE0": {"Al": 0.55, "N": 0.25, "Y": 0.2}, "r²SCAN": {"Al": 0.54, "N": 0.26, "Y": 0.2}, "PBEsol": {"Al": 0.54, "N": 0.27, "Y": 0.2}, "PBEsol on the mesh": {"Al": 0.52, "N": 0.28, "Y": 0.2}}, "isotopes": {"⁸⁹Y": {"I": "1/2", "γ/2π_MHz/T": -2.095, "natural_abundance_percent": 100.0, "tests_on_radicals": {"with pure d spin": "none", "with s-like spin": {"all_electron_a_in_HSE06_MHz": -782, "VASP's_error_percent": {"HSE06": 3, "r²SCAN": 4, "PBEsol": 3}}, "VASP's_error_in_b_in_HSE06_percent": 8}}, "²⁷Al": {"I": "5/2", "γ/2π_MHz/T": 11.103, "Q_barn": 0.1466, "natural_abundance_percent": 100.0, "tests_on_radicals": {"with s-like spin": {"all_electron_a_in_HSE06_MHz": 640, "VASP's_error_percent": {"HSE06": -1, "r²SCAN": -5, "PBEsol": 0}}, "with pure p spin": {"all_electron_a_in_HSE06_MHz": -118, "VASP's_error_percent": {"HSE06": 4, "r²SCAN": 11, "PBEsol": -4}}, "VASP's_error_in_b_in_HSE06_percent": 0}}, "¹⁴N": {"I": "1", "γ/2π_MHz/T": 3.078, "Q_barn": 0.02044, "natural_abundance_percent": 99.632, "tests_on_radicals": {"with s-like spin": {"all_electron_a_in_HSE06_MHz": 127, "VASP's_error_percent": {"HSE06": 2, "r²SCAN": 13, "PBEsol": 5}}, "with pure p spin": {"all_electron_a_in_HSE06_MHz": 26.2, "VASP's_error_percent": {"HSE06": 6, "r²SCAN": 67, "PBEsol": 22}}, "VASP's_error_in_b_in_HSE06_percent": 3}}}, "about_the_shells": "No symmetry was imposed on the runs. The approximate point group has those of the crystal's operations that keep the nearby atoms within 0.07 Å (0.2 Å in a flexible network, if its bonds match), and the main spins and their couplings within 15%, in HSE06 or on a mesh if one was run. Spins and tensors are averaged over it, since the supercell and its k-point often have less symmetry than the defect. Where they split like nuclei by more than that, the group found is too low. A shell is the nuclei of one element that lie about as far from the defect's middle and whose principal values match within about 5% of the largest, by symmetry or by chance. Its values are their mean, and its place, neighbours and axis are those of one of them. Only the defect's own atoms, those with the most spin and the most strongly coupled are given, and none that lies nearly as close to the defect's image in the next cell. The values are for one frozen structure, whose spin can be gathered on fewer atoms than ESR finds. A real centre that hops or tunnels between like distortions shows their average, and one on another of the host's sites may differ.", "approximate_point_group": "Cs", "shells": [{"nucleus": "⁸⁹Y", "count": 1, "role": "the defect's own", "place_Å": "0.00 0.78 0.20", "from_the_nearest_atom_with_the_most_spin_Å": 3.16, "neighbours": "4 N at 2.14 to 2.83 Å", "spin_on_each_atom": {"HSE06": 0.206, "DD-PBE0": 0.205, "r²SCAN": 0.203, "PBEsol": 0.198, "PBEsol on the mesh": 0.197}, "spin_in_its_sphere_in_HSE06": {"s": 0.018, "p": 0.072, "d": 0.072, "f": 0.002}, "isotropic_a_MHz": {"HSE06": -94.5, "DD-PBE0": -94.4, "r²SCAN": -101, "PBEsol": -84.3, "PBEsol on the mesh": -78.8}, "axial_b_MHz": {"HSE06": -12.4, "DD-PBE0": -12.5, "r²SCAN": -13.0, "PBEsol": -12.2, "PBEsol on the mesh": -12.2}, "principal_values_in_HSE06_MHz": [-119, -82.5, -81.8], "axis_of_b_in_HSE06": "0.00 0.99 0.10"}, {"nucleus": "²⁷Al", "count": 2, "role": "the one with the most spin in HSE06", "place_Å": "-1.73 -1.85 0.47", "neighbours": "3 N at 1.82 to 1.85 Å", "spin_on_each_atom": {"HSE06": 0.231, "DD-PBE0": 0.23, "r²SCAN": 0.228, "PBEsol": 0.219, "PBEsol on the mesh": 0.217}, "spin_in_its_sphere_in_HSE06": {"s": 0.008, "p": 0.032, "d": 0.01}, "isotropic_a_MHz": {"HSE06": 63.7, "DD-PBE0": 63.3, "r²SCAN": 79.9, "PBEsol": 76.0, "PBEsol on the mesh": 71.0}, "axial_b_MHz": {"HSE06": 14.5, "DD-PBE0": 14.4, "r²SCAN": 14.6, "PBEsol": 14.0, "PBEsol on the mesh": 14.0}, "principal_values_in_HSE06_MHz": [92.6, 49.4, 49.0], "axis_of_b_in_HSE06": "0.82 0.47 -0.34", "quadrupole_coupling_eQVzz/h_MHz": {"HSE06": 22.8, "DD-PBE0": 22.8, "r²SCAN": 21.4, "PBEsol": 21.6, "PBEsol on the mesh": 21.5}, "η_in_HSE06": 0.25}, {"nucleus": "²⁷Al", "count": 2, "caution": "Some of these results are doubtful; see the notes after them.", "place_Å": "4.68 -1.68 0.39", "from_the_nearest_atom_with_the_most_spin_Å": 2.95, "neighbours": "4 N at 1.88 to 1.94 Å", "spin_on_each_atom": {"HSE06": 0.004, "DD-PBE0": 0.004, "r²SCAN": 0.004, "PBEsol": 0.004, "PBEsol on the mesh": 0.003}, "spin_in_its_sphere_in_HSE06": {"s": 0.001, "p": 0.001}, "isotropic_a_MHz": {"HSE06": 12.3, "DD-PBE0": 12.4, "r²SCAN": 12.9, "PBEsol": 14.0, "PBEsol on the mesh": 6.67}, "axial_b_MHz": {"HSE06": 0.6, "DD-PBE0": 0.6, "r²SCAN": 0.64, "PBEsol": 0.62, "PBEsol on the mesh": 0.57}, "principal_values_in_HSE06_MHz": [13.5, 11.8, 11.6], "axis_of_b_in_HSE06": "-0.58 0.68 -0.45", "quadrupole_coupling_eQVzz/h_MHz": {"HSE06": 3.94, "DD-PBE0": 3.95, "r²SCAN": 3.82, "PBEsol": 3.82, "PBEsol on the mesh": 3.85}, "η_in_HSE06": 0.73, "notes_on_the_results": {"caution": ["Between the one k-point and the mesh, PBEsol differs by over a third in this shell's largest hyperfine coupling, so every method is rough there."]}}, {"nucleus": "¹⁴N", "count": 2, "place_Å": "-1.55 -1.68 2.29", "from_the_nearest_atom_with_the_most_spin_Å": 1.84, "neighbours": "4 Al at 1.84 to 1.92 Å", "spin_on_each_atom": {"HSE06": 0.039, "DD-PBE0": 0.039, "r²SCAN": 0.04, "PBEsol": 0.038, "PBEsol on the mesh": 0.038}, "spin_in_its_sphere_in_HSE06": {"s": 0.003, "p": 0.025}, "isotropic_a_MHz": {"HSE06": 7.87, "DD-PBE0": 7.81, "r²SCAN": 9.06, "PBEsol": 6.96, "PBEsol on the mesh": 6.05}, "core's_part_of_a_in_HSE06_MHz": -1.81, "axial_b_MHz": {"HSE06": 2.02, "DD-PBE0": 2.02, "r²SCAN": 2.15, "PBEsol": 1.91, "PBEsol on the mesh": 1.94}, "principal_values_in_HSE06_MHz": [11.9, 5.89, 5.81], "axis_of_b_in_HSE06": "-0.53 -0.28 0.80", "quadrupole_coupling_eQVzz/h_MHz": {"HSE06": 0.47, "DD-PBE0": 0.47, "r²SCAN": 0.48, "PBEsol": 0.45, "PBEsol on the mesh": 0.43}, "η_in_HSE06": 0.44}, {"nucleus": "²⁷Al", "count": 2, "place_Å": "3.13 -4.41 0.39", "from_the_nearest_atom_with_the_most_spin_Å": 2.92, "neighbours": "4 N at 1.86 to 1.91 Å", "spin_on_each_atom": {"HSE06": 0.003, "DD-PBE0": 0.003, "r²SCAN": 0.004, "PBEsol": 0.004, "PBEsol on the mesh": 0.004}, "spin_in_its_sphere_in_HSE06": {"s": 0.001, "p": 0.001, "d": 0.001}, "isotropic_a_MHz": {"PBEsol": 10.1, "PBEsol on the mesh": 6.7}, "axial_b_MHz": {"HSE06": 0.69, "DD-PBE0": 0.69, "r²SCAN": 0.76, "PBEsol": 0.69, "PBEsol on the mesh": 0.74}, "principal_values_in_HSE06_MHz": [9.9, 7.86, 7.82], "axis_of_b_in_HSE06": "0.86 -0.40 0.33", "quadrupole_coupling_eQVzz/h_MHz": {"HSE06": -3.88, "DD-PBE0": -3.88, "r²SCAN": -3.77, "PBEsol": -3.74, "PBEsol on the mesh": -3.78}, "η_in_HSE06": 0.63}, {"nucleus": "²⁷Al", "count": 1, "place_Å": "0.00 -0.81 -2.78", "from_the_nearest_atom_with_the_most_spin_Å": 3.82, "neighbours": "4 N at 1.82 to 2.22 Å", "spin_on_each_atom": {"HSE06": 0.051, "DD-PBE0": 0.051, "r²SCAN": 0.046, "PBEsol": 0.052, "PBEsol on the mesh": 0.052}, "spin_in_its_sphere_in_HSE06": {"s": -0.001, "p": 0.002, "d": 0.003}, "isotropic_a_MHz": {"HSE06": -6.81, "DD-PBE0": -6.92, "r²SCAN": -5.21, "PBEsol": -3.07, "PBEsol on the mesh": -2.57}, "axial_b_MHz": {"HSE06": 1.6, "DD-PBE0": 1.59, "r²SCAN": 1.44, "PBEsol": 1.81, "PBEsol on the mesh": 1.85}, "principal_values_in_HSE06_MHz": [-8.42, -8.39, -3.62], "axis_of_b_in_HSE06": "0.00 0.04 1.00", "quadrupole_coupling_eQVzz/h_MHz": {"HSE06": 23.3, "DD-PBE0": 23.2, "r²SCAN": 22.2, "PBEsol": 22.2, "PBEsol on the mesh": 22.2}, "η_in_HSE06": 0.17}, {"nucleus": "¹⁴N", "count": 2, "place_Å": "1.56 -3.53 -0.21", "from_the_nearest_atom_with_the_most_spin_Å": 1.82, "neighbours": "4 Al at 1.82 to 1.91 Å", "spin_on_each_atom": {"HSE06": 0.03, "DD-PBE0": 0.03, "r²SCAN": 0.031, "PBEsol": 0.03, "PBEsol on the mesh": 0.031}, "spin_in_its_sphere_in_HSE06": {"s": 0.002, "p": 0.019}, "isotropic_a_MHz": {"HSE06": 5.28, "DD-PBE0": 5.23, "r²SCAN": 6.17, "PBEsol": 4.65, "PBEsol on the mesh": 3.94}, "core's_part_of_a_in_HSE06_MHz": -1.37, "axial_b_MHz": {"HSE06": 1.55, "DD-PBE0": 1.56, "r²SCAN": 1.71, "PBEsol": 1.52, "PBEsol on the mesh": 1.56}, "principal_values_in_HSE06_MHz": [8.38, 3.74, 3.7], "axis_of_b_in_HSE06": "-0.55 0.84 0.07", "quadrupole_coupling_eQVzz/h_MHz": {"HSE06": -0.19, "DD-PBE0": -0.19, "r²SCAN": -0.2, "PBEsol": -0.18, "PBEsol on the mesh": -0.18}, "η_in_HSE06": 0.98}, {"nucleus": "¹⁴N", "count": 2, "place_Å": "-3.07 -0.77 -0.20", "from_the_nearest_atom_with_the_most_spin_Å": 1.85, "neighbours": "4 Al at 1.85 to 1.94 Å", "spin_on_each_atom": {"HSE06": 0.018, "DD-PBE0": 0.018, "r²SCAN": 0.018, "PBEsol": 0.018, "PBEsol on the mesh": 0.021}, "spin_in_its_sphere_in_HSE06": {"s": 0.002, "p": 0.011}, "isotropic_a_MHz": {"HSE06": 5.38, "DD-PBE0": 5.37, "r²SCAN": 6.1, "PBEsol": 5.21, "PBEsol on the mesh": 3.83}, "core's_part_of_a_in_HSE06_MHz": -0.71, "axial_b_MHz": {"HSE06": 0.91, "DD-PBE0": 0.91, "r²SCAN": 0.98, "PBEsol": 0.85, "PBEsol on the mesh": 1.09}, "principal_values_in_HSE06_MHz": [7.19, 4.49, 4.45], "axis_of_b_in_HSE06": "0.99 0.12 0.00", "quadrupole_coupling_eQVzz/h_MHz": {"HSE06": 0.7, "DD-PBE0": 0.7, "r²SCAN": 0.72, "PBEsol": 0.66, "PBEsol on the mesh": 0.63}, "η_in_HSE06": 0.52}], "agreement_between_methods": {"about": "Each is against HSE06. The overlap is 1 − Σ|s − s′|/Σ(|s| + |s′|) over all atoms, and is 1 where their spins are the same. The counts and the mean are over the shells above that have a principal value of 5 MHz or more in HSE06, and the mean is of the changes' sizes, in the principal value whose axis lies nearest to that of HSE06's largest. DD-PBE0 has nearly HSE06's share of exact exchange in this host, so their agreement is little test.", "DD-PBE0": {"overlap_of_the_atoms'_spins": 1.0, "shells_with_the_same_sign_of_a": "8 of 8", "same_strongest_shell": true, "mean_change_in_the_largest_principal_value_percent": 1}, "r²SCAN": {"overlap_of_the_atoms'_spins": 0.98, "shells_with_the_same_sign_of_a": "8 of 8", "same_strongest_shell": true, "mean_change_in_the_largest_principal_value_percent": 12}, "PBEsol": {"overlap_of_the_atoms'_spins": 0.97, "shells_with_the_same_sign_of_a": "8 of 8", "same_strongest_shell": true, "mean_change_in_the_largest_principal_value_percent": 14}}, "host_crystal": {"space_group": "P6_3mc", "primitive_cell_Å": ["3.1071 0.0000 0.0000", "-1.5536 2.6908 0.0000", "0.0000 0.0000 4.9789"], "supercell_matrix": [[-4, 0, 0], [1, -2, 2], [2, 5, 0]], "nearest_image_Å": 12.4}, "run_times": ["a rough start in PBEsol or PBEsol+U, an HSE06 relaxation, and the couplings in HSE06 and then in the three other methods, and in PBEsol on a mesh, in VASP (159 atoms): 3,395 s on 16 vCPUs (Intel Xeon)."]}